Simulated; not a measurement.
{"formula": "Na2FePdO4", "space_group": "P2/m", "property": "plasma frequency and Fermi velocity", "method": {"name": "r²SCAN+U (U = 2.5 eV on Fe)", "program": "The DFT code and BoltzTraP2 26.3.1", "known_error": "In our tests on 28 metals, its plasma frequencies missed the measured ones by 13% in the median and were mostly too high, most of all in the magnets Fe and FeSn, at 1.7 and 2.6 times the measured."}, "notes": ["BoltzTraP2 interpolated the bands from 6736 irreducible k-points. The sums over the Fermi surface are at 300 K, without spin–orbit coupling. The plasma frequency is Drude's, unscreened. All electrons are taken to have one mean free path λ, which isn't calculated. Correlations that make electrons heavier are left out.", "These figures depend on the U, and this method can leave a real Mott insulator metallic.", "These are the figures of the magnetic order that is given, and can change much with that order.", "The remaining notes are on the crystal's structure and ground state.", "r²SCAN+U can choose the wrong magnetic order, or give one to a crystal that really has none."], "caution": "Some of these results are doubtful; see the notes after them.", "values": {"plasma_frequency_eV": 0.41, "rms_fermi_velocity_1e5_m_per_s": 1.37, "resistivity_times_mean_free_path_1e-16_ohm_m2": 444, "lowest_plasma_frequency_eV": 0.22, "highest_plasma_frequency_eV": 0.49, "resistivity_times_mean_free_path_along_best_axis_1e-16_ohm_m2": 328, "resistivity_times_mean_free_path_along_worst_axis_1e-16_ohm_m2": null}, "structure": {"cell": {"a": 5.283, "b": 3.141, "c": 5.536, "beta": 107.13}, "sites": [["Na", "1a", 0, 0, 0], ["Na", "1e", 0.5, 0.5, 0], ["Fe", "1f", 0, 0.5, 0.5], ["Pd", "1g", 0.5, 0, 0.5], ["O", "2m", 0.2349, 0, 0.7013], ["O", "2n", 0.2459, 0.5, 0.2883]], "relaxed_in": "r²SCAN+U (U = 2.5 eV on Fe)", "starting_structure": "a calculated one from the Alexandria database"}, "ground_state": {"method": "r²SCAN+U", "program": "dft", "energy_above_hull_meV_per_atom": 66, "magnetic_order": "antiferromagnetic", "kind_of_order_is_decided_in_this_method": false}, "notes_on_the_results": {"notes": ["The plasma frequency is 0.49 eV at 2° from a, 0.47 along b and 0.22 at 2° from the normal to the ab plane, with a root mean square of 0.41. On their own k-mesh, these sums have 0.038 states per eV and atom at the Fermi level.", "The resistivity times λ is 328 × 10⁻¹⁶ Ω m² along b, 333 at 2° from a and 1400 at 2° from the normal to the ab plane, with a harmonic mean of 444. A product of over 999 isn't given as a value, since it is only rough, and the k-mesh's noise can make it far too low.", "In this method it has few carriers, whose number rests on a slight overlap of the bands, so these figures are only rough.", "The remaining notes are on the crystal's structure and ground state.", "The magnetic order is undecided, since the lowest states are too close to rank with confidence.", "The crystal comes out as a metal with its U, which suits insulators: a U favours moments, and an order of charges or orbitals that would open a gap can be missed."]}, "run_times": {"this_property": ["r²SCAN+U single point with band energies, 18 runs (16 atoms, 520 k-points, spin-polarised): from 18 s (bands at 320 k-points) to 2.1 min (bands at 842 k-points) on 16 vCPUs, summing to 19 min.", "BoltzTraP2, band interpolation and Boltzmann transport, 4 runs (16 atoms, 6 bands): from 2 s (124 irreducible k-points) to 23 s (2,424 irreducible k-points) on 4 vCPUs (Intel Xeon), summing to 32 s.", "BoltzTraP2, band interpolation and Boltzmann transport (16 atoms, 6 bands, 6,736 irreducible k-points): 99 s on 32 vCPUs (Intel Xeon).", "Together these used 6.0 vCPU-hours."]}}